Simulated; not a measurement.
{"formula": "Si", "crystal": "Si", "space_group": "Fd-3m", "property": "how much a point defect lowers the lattice thermal conductivity", "of": {"defect": "Ru between the atoms", "charge": 0, "unpaired_electrons": 2, "masses_amu": {"Ru": 101.1}, "1e20_per_cm3_as_percent_of_the_atoms": 0.2}, "series": ["Defects between the atoms in Si, at a charge of 0, as scatterers of heat", "Ru between the atoms in Si, at each charge, as a scatterer of heat", "Ru between the atoms in different crystals, at a charge of 0, as a scatterer of heat"], "method": {"programs": "VASP 6.6.1 for the forces, phono3py 4.13 for three-phonon scattering and the Boltzmann equation, FourPhonon 1.3 for four-phonon scattering, and our own scripts for the sum over the three lowest branches, isotope scattering (by Tamura's formula), relaxations, force constants and T-matrix", "steps": ["The defect's spin and starting structure were taken from a separate search of ours in VASP, among several structures. By that search's energies in r²SCAN, set against HSE06's band edges, this is its stable charge for Fermi levels from 0.28 to 1.03 eV above the valence-band top, in a gap of 1.14 eV.", "It was relaxed in r²SCAN in supercells of 64 and 216 sites, and from r²SCAN's structure in HSE06 and in PBEsol in 64, each at that method's own lattice constants, with its spin held. Since one k-point can distort a defect in the small supercell, r²SCAN relaxed it there with 4 symmetric ones, and the force that one alone then leaves was taken out of the other two methods' relaxations. Its distances and stretching constants are given for the large supercell in r²SCAN, and for the small one in the other two. ", "In each of those, force constants were calculated for the guest and its first neighbours, and for any far-moved or spin-bearing atoms and their neighbours, by moves of ±0.02 Å, with symmetry used for equivalent atoms. HSE06 and PBEsol take the change from the small supercell to the large one from r²SCAN. Further out, to about 11 Å, the change in the force constants comes from the defect's strain and the pure crystal's third-order constants.", "Each phonon's rate of scattering is the T-matrix's, which holds to all orders for one defect in an endless crystal (after Mingo and others, 2010). It's averaged over the defect's orientations, multiplied by the concentration, and added to the phonon's other rates. A rate that is given for a frequency is a weighted mean over the phonons within about 12% of it, each scaled to it as the fourth power (or within about 20% and as the square, for the pure crystal's). So near a sharp resonance it can be far from the rate at that very frequency. Mass and bonds interfere, so their separate parts don't add up to the whole. A resonance here is a frequency at which one scattering channel's phase shift rises through an odd multiple of π/2, where that channel scatters as strongly as it can. It may be sharp or very broad, and is counted only if the shift goes on by at least 0.1π before it falls back. The shifts are found with the crystal's spectrum smoothed over about 0.2% of its highest frequency, so a resonance that needs a sharper feature of that spectrum, such as a flat band's edge, isn't counted. In 200 tests on coarser grids of frequencies and wavevectors, 96% gave the same result within 3%. In the others the lowest resonance moved by up to 60%, or was found on only one grid.", "The pure crystal was relaxed in each method, at 0 K and with no thermal expansion. HSE06's was relaxed in r²SCAN with the hybrid's change in the forces and stress added, as found in a supercell of 64 atoms.", "Its harmonic force constants come from moving each atom by ±0.02 Å, in r²SCAN in a supercell of 216 atoms. HSE06's and PBEsol's are those, plus the method's own difference from r²SCAN in 64 atoms. Each supercell has one k-point, away from Γ, and a cutoff of 420 eV.", "Its third- and fourth-order constants were fitted to the forces in small, randomly shaken supercells, in r²SCAN and in PBEsol. HSE06 has no fit of its own. It takes r²SCAN's, with the third order multiplied by 1.02, the ratio of the two methods' cubic forces in one shaken supercell.", "The conductivity is the lattice's alone, with three-phonon, four-phonon and natural isotope scattering, and is a mean over directions unless one is named. Relaxation times were summed over a mesh of 29,791 wavevectors, except in the three lowest branches, which our own script summed over 6,000 distinct ones that crowd towards Γ. There the three- and four-phonon rates are interpolated, with the three-phonon ones near Γ calculated on meshes two and four times as fine. For longer waves than were calculated, both are taken to fall as the square of the frequency. What the full solution of the Boltzmann equation adds to the relaxation times' result was taken from a mesh of 9,261 wavevectors, and the tunnelling between branches was added."], "known_error": "This method missed our pass mark against measurements at 300 K. For 11 impurities that give few free carriers, r²SCAN's added thermal resistivity is typically off by a factor of 1.6, either way, where the mark was 1.5. The worst three are off by 2.5 to 3, and the conductivity itself typically by 22%. Of 21 pairs of their samples that differ clearly, 15 are in the right order. A twelfth impurity gave no result. No interstitial is in that check. The change in the force constants is cut off beyond the nearest atoms, in every method alike. Against r²SCAN's own forces for a frozen sound wave, on ten dopants, that put the bonds' part of the scattering off by about 10% in the middle of the acoustic band, and by a typical factor of 1.5 (2.7 at worst) at the lowest frequencies tested, either way. Against published calculations of 12 defects, r²SCAN's added resistivity is within 40% for nine. For three shallow dopants it's about two to four times smaller than theirs, which we haven't explained."}, "results": {"r²SCAN": {"mean_conductivity_at_300_K_W_per_m_K": {"pure": 159, "1e17 per cm³": 158, "1e18 per cm³": 152, "1e19 per cm³": 123, "1e20 per cm³": 64.0, "1e21 per cm³": 19.7}, "defects_per_cm3_that_lower_it_by": {"a tenth": 2.8e+18, "half": 5.7e+19}, "with_1e20_defects_per_cm3": {"fall_at_300_K_percent": 60, "added_thermal_resistivity_at_300_K_m_K_per_kW": 9.3, "conductivity_at_300_K_with_part_of_the_scattering_W_per_m_K": {"the change of the bonds alone, as if the guest had no mass": 122}, "other_conductivities_W_per_m_K": {"at 200 K": {"pure": 285, "with_defects": 87.8}, "at 400 K": {"pure": 110, "with_defects": 51.8}, "at 600 K": {"pure": 67.1, "with_defects": 37.6}, "with boundaries that limit free paths to 20 nm, at 300 K": {"pure": 17.9, "with_defects": 13.0}, "with boundaries that limit free paths to 100 nm, at 300 K": {"pure": 46.2, "with_defects": 24.0}, "with boundaries that limit free paths to 1000 nm, at 300 K": {"pure": 95.0, "with_defects": 36.0}}, "below_which_half_of_the_heat_is_carried_by_relaxation_times_at_300_K": {"frequency_THz": {"pure": 3.1}, "free_path_nm": {"pure": 370}}, "mean_scattering_rates_of_phonons_at_300_K_per_ns": {"1 THz": {"by_the_defects": 0.43, "by_their_bonds_alone": 0.0093, "in_the_pure_crystal": 0.95}, "1.5 THz": {"by_the_defects": 3.0, "by_their_bonds_alone": 0.047, "in_the_pure_crystal": 2.5}, "2 THz": {"by_the_defects": 16, "by_their_bonds_alone": 0.17, "in_the_pure_crystal": 5.5}, "3 THz": {"by_the_defects": 280, "by_their_bonds_alone": 2.8, "in_the_pure_crystal": 14}, "4 THz": {"by_the_defects": 120, "by_their_bonds_alone": 35, "in_the_pure_crystal": 41}, "6 THz": {"by_the_defects": 87, "by_their_bonds_alone": 51, "in_the_pure_crystal": 53}}}, "lowest_resonance": {"frequency_THz": 3.2}, "the_guest's_neighbours": [{"to": "4 Si", "distance_Å": 2.44, "stretching_constant_eV_per_Å2": 4.5}, {"to": "6 Si", "distance_Å": 2.72, "stretching_constant_eV_per_Å2": 1.3}], "principal_stiffnesses_against_moving_that_atom_alone_eV_per_Å2": {"Ru": [7.2, 7.2, 7.2]}}, "HSE06": {"mean_conductivity_at_300_K_W_per_m_K": {"pure": 167, "1e17 per cm³": 167, "1e18 per cm³": 160, "1e19 per cm³": 129, "1e20 per cm³": 67.7, "1e21 per cm³": 21.0}, "defects_per_cm3_that_lower_it_by": {"a tenth": 2.7e+18, "half": 5.7e+19}, "with_1e20_defects_per_cm3": {"fall_at_300_K_percent": 60, "added_thermal_resistivity_at_300_K_m_K_per_kW": 8.8, "conductivity_at_300_K_with_part_of_the_scattering_W_per_m_K": {"the change of the bonds alone, as if the guest had no mass": 131}, "other_conductivities_W_per_m_K": {"at 200 K": {"pure": 302, "with_defects": 93.1}, "at 400 K": {"pure": 116, "with_defects": 54.7}, "at 600 K": {"pure": 70.9, "with_defects": 39.8}, "with boundaries that limit free paths to 20 nm, at 300 K": {"pure": 18.1, "with_defects": 13.2}, "with boundaries that limit free paths to 100 nm, at 300 K": {"pure": 46.6, "with_defects": 24.7}, "with boundaries that limit free paths to 1000 nm, at 300 K": {"pure": 97.0, "with_defects": 37.3}}, "below_which_half_of_the_heat_is_carried_by_relaxation_times_at_300_K": {"frequency_THz": {"pure": 3.0}, "free_path_nm": {"pure": 440}}, "mean_scattering_rates_of_phonons_at_300_K_per_ns": {"1 THz": {"by_the_defects": 0.42, "by_their_bonds_alone": 0.0072, "in_the_pure_crystal": 0.88}, "1.5 THz": {"by_the_defects": 2.9, "by_their_bonds_alone": 0.038, "in_the_pure_crystal": 2.3}, "2 THz": {"by_the_defects": 16, "by_their_bonds_alone": 0.15, "in_the_pure_crystal": 5.0}, "3 THz": {"by_the_defects": 280, "by_their_bonds_alone": 3.1, "in_the_pure_crystal": 13}, "4 THz": {"by_the_defects": 120, "by_their_bonds_alone": 35, "in_the_pure_crystal": 39}, "6 THz": {"by_the_defects": 77, "by_their_bonds_alone": 48, "in_the_pure_crystal": 56}}}, "lowest_resonance": {"frequency_THz": 3.2}, "the_guest's_neighbours": [{"to": "4 Si", "distance_Å": 2.44, "stretching_constant_eV_per_Å2": 4.3}, {"to": "6 Si", "distance_Å": 2.72, "stretching_constant_eV_per_Å2": 1.5}], "principal_stiffnesses_against_moving_that_atom_alone_eV_per_Å2": {"Ru": [7.0, 7.0, 7.0]}}, "PBEsol": {"mean_conductivity_at_300_K_W_per_m_K": {"pure": 127, "1e17 per cm³": 127, "1e18 per cm³": 122, "1e19 per cm³": 98.9, "1e20 per cm³": 52.9, "1e21 per cm³": 17.4}, "defects_per_cm3_that_lower_it_by": {"a tenth": 3e+18, "half": 6e+19}, "with_1e20_defects_per_cm3": {"fall_at_300_K_percent": 58, "added_thermal_resistivity_at_300_K_m_K_per_kW": 11, "conductivity_at_300_K_with_part_of_the_scattering_W_per_m_K": {"the change of the bonds alone, as if the guest had no mass": 97.2}, "other_conductivities_W_per_m_K": {"at 200 K": {"pure": 231, "with_defects": 73.8}, "at 400 K": {"pure": 87.3, "with_defects": 42.2}, "at 600 K": {"pure": 52.9, "with_defects": 30.3}, "with boundaries that limit free paths to 20 nm, at 300 K": {"pure": 15.3, "with_defects": 11.0}, "with boundaries that limit free paths to 100 nm, at 300 K": {"pure": 36.2, "with_defects": 19.0}, "with boundaries that limit free paths to 1000 nm, at 300 K": {"pure": 73.1, "with_defects": 28.4}}, "below_which_half_of_the_heat_is_carried_by_relaxation_times_at_300_K": {"frequency_THz": {"pure": 2.6}, "free_path_nm": {"pure": 540}}, "mean_scattering_rates_of_phonons_at_300_K_per_ns": {"1 THz": {"by_the_defects": 0.56, "by_their_bonds_alone": 0.032, "in_the_pure_crystal": 1.1}, "1.5 THz": {"by_the_defects": 4.1, "by_their_bonds_alone": 0.16, "in_the_pure_crystal": 2.8}, "2 THz": {"by_the_defects": 24, "by_their_bonds_alone": 0.54, "in_the_pure_crystal": 6.3}, "3 THz": {"by_the_defects": 190, "by_their_bonds_alone": 20, "in_the_pure_crystal": 21}, "4 THz": {"by_the_defects": 120, "by_their_bonds_alone": 73, "in_the_pure_crystal": 66}, "6 THz": {"by_the_defects": 96, "by_their_bonds_alone": 81, "in_the_pure_crystal": 84}}}, "lowest_resonance": {"frequency_THz": 4.4}, "the_guest's_neighbours": [{"to": "4 Si", "distance_Å": 2.45, "stretching_constant_eV_per_Å2": 4.3}, {"to": "6 Si", "distance_Å": 2.7, "stretching_constant_eV_per_Å2": 1.3}], "principal_stiffnesses_against_moving_that_atom_alone_eV_per_Å2": {"Ru": [6.8, 6.8, 6.8]}}}, "agreement": "At 300 K, 1e20 of these defects per cm³ lower the mean conductivity by 60% in r²SCAN, 60% in HSE06 and 58% in PBEsol. So the methods roughly agree on the added resistivity, whose largest value is 1.25 times the smallest. The lowest resonance is at 3.2 THz in r²SCAN, 3.2 THz in HSE06 and 4.4 THz in PBEsol.", "structure": {"host": {"cell_in_Å": {"r²SCAN": {"a": 5.44}, "HSE06": {"a": 5.432}, "PBEsol": {"a": 5.436}}, "sites_in_r²SCAN": [["Si", "8a", 0.125, 0.125, 0.125]], "origin_choice": 2, "starting_structure": "a measured one from the Crystallography Open Database"}, "the_guest's_place_in_r²SCAN_as_fractions_of_the_cell": [0.874, 0.376, 0.876], "nearby_atoms_in_r²SCAN_in_Å_from_the_guest_with_x_along_a_and_y_in_the_plane_of_a_and_b": [["Ru", 0.0, 0.0, 0.0], ["Si", -1.41, 1.41, 1.41], ["Si", 1.42, -1.42, 1.4], ["Si", 1.42, 1.4, -1.42], ["Si", -1.4, -1.42, -1.42], ["Si", -2.71, -0.01, -0.01], ["Si", 0.01, -0.01, 2.72], ["Si", 0.0, -2.72, 0.0], ["Si", 0.01, 2.72, -0.01], ["Si", 0.0, 0.0, -2.72], ["Si", 2.73, 0.0, 0.0]]}, "notes": {"on all the methods": ["These values are for this defect alone, spread at random, with no clusters or precipitates. The higher concentrations may be far more than the crystal can dissolve.", "Scattering by the defect's spin, or by its hopping between equivalent distortions, is left out.", "Spin–orbit coupling is left out.", "In r²SCAN, the added resistivity at 1e20 per cm³ changes by 2.5% without the finest mesh of wavevectors, by relaxation times.", "In the small supercell, one k-point leaves a force of up to 0.13 eV/Å in r²SCAN on the structure that was relaxed with several. So the defect feels its periodic images strongly there, and the other methods' differences from r²SCAN are less sure.", "The pure crystal's own force constants and scattering rates were calculated once beforehand, in 83 core-hours, which the runs below leave out."]}, "run_times": ["r²SCAN relaxation in VASP, 2 runs (65 to 217 atoms): 825 to 2,506 s each on 32 vCPUs (AMD EPYC).", "r²SCAN relaxation in VASP (65 atoms): 112 s on 16 vCPUs (AMD EPYC).", "r²SCAN force constants in VASP (65 atoms): 996 s on 16 vCPUs (AMD EPYC).", "the change in the force constants, and the supercell's stability, 4 runs: 1 to 2 s each on 4 vCPUs (AMD EPYC, Intel Xeon).", "r²SCAN force constants in VASP, 3 runs (217 atoms): 2,751 to 3,157 s each on 32 vCPUs (Intel Xeon).", "the T-matrix, and the Boltzmann equation in phono3py, 3 runs: 261 to 336 s each on 16 vCPUs (AMD EPYC, Intel Xeon).", "the scattering's phase shifts, for any resonances, 3 runs: 88 to 106 s each on 16 vCPUs (AMD EPYC).", "HSE06 relaxation in VASP (65 atoms): 714 s on 16 vCPUs (AMD EPYC).", "HSE06 single point, with the orbitals' phases, in VASP (65 atoms): 338 s on 16 vCPUs (AMD EPYC).", "HSE06 force constants in VASP, 3 runs (65 atoms): 1,119 to 1,604 s each on 16 vCPUs (AMD EPYC, Intel Xeon).", "PBEsol relaxation in VASP (65 atoms): 150 s on 16 vCPUs (AMD EPYC).", "PBEsol force constants in VASP (65 atoms): 649 s on 16 vCPUs (AMD EPYC)."]}